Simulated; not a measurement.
{"formula": "CaLaAl2", "space_group": "Amm2", "property": "relaxed structure and formation energy", "method": {"name": "r²SCAN", "program": "dft", "known_error": "On alloys and other crystals with few anions or none in our tests, it missed measured formation enthalpies by 0.05 eV per atom and volumes by 1.5% on average. Its competing phases and elements may have used any of our builds. Put on one zero, their energies agreed within 0.13 meV per atom in nine of ten, but about one magnetic run in fifty ended in another state."}, "notes": ["The hull is built from a list of measured and predicted phases of these elements, in the same method. Most of those were relaxed by a learned potential and then loosely by DFT, which in a few left the potential's cell as it was.", "The states at the Fermi level are averaged over about 0.1 eV.", "A label such as Al1 counts that element's sites, in the structure's order.", "The formation energy is relative to fcc Ca, double hcp La and fcc Al.", "Our list of phases has no other structure of this formula, so none was compared."], "caution": "Some of these results are doubtful; see the notes after them.", "values": {"formation_energy_eV_per_atom": -0.333, "energy_above_hull_meV_per_atom": 75, "cohesive_energy_eV_per_atom": 3.63, "band_gap_eV": 0.0, "states_at_fermi_level_per_eV_per_atom": 0.85, "unenhanced_sommerfeld_coefficient_mJ_per_K2_per_mol_of_atoms": 2.0, "density_g_per_cm3": 3.29, "volume_Å3_per_atom": 29.35, "magnetic_order": "none", "dimensions_of_bonding": 3, "is_polar": true, "nearest_neighbours_Å": {"Al–Al": 2.67, "Ca–Al": 3.3, "La–Al": 3.3}, "neighbours": {"Ca": "7 Al (4 at 3.30, 2 at 3.31 and 1 at 3.42 Å) and 6 La (2 at 3.92 and 4 at 4.08 Å)", "La": "7 Al (4 at 3.30, 2 at 3.33 and 1 at 3.40 Å) and 6 Ca (2 at 3.92 and 4 at 4.08 Å)", "Al1": "2 Al at 2.67 Å (111° apart), 4 La at 3.30 Å and 3 Ca (2 at 3.31 and 1 at 3.42 Å)", "Al2": "2 Al at 2.67 Å (111° apart), 4 Ca at 3.30 Å and 3 La (2 at 3.33 and 1 at 3.40 Å)"}, "lowest_mixture_of_other_formulas": [{"formula": "LaAl2", "space_group": "Fd-3m", "share_of_atoms": 0.545, "formation_energy_eV_per_atom": -0.541, "structure_is_from": "the Materials Project"}, {"formula": "Ca8Al3", "space_group": "P-1", "share_of_atoms": 0.25, "formation_energy_eV_per_atom": -0.185, "structure_is_from": "the Materials Project"}, {"formula": "CaLaAl", "space_group": "P6_3/mmc", "share_of_atoms": 0.204, "formation_energy_eV_per_atom": -0.328, "structure_is_from": "OQMD"}], "energy_above_that_mixture_meV_per_atom": 75}, "structure": {"cell": {"a": 4.39, "b": 4.614, "c": 11.593}, "sites": [["Ca", "2a", 0, 0, 0], ["La", "2b", 0.5, 0, 0.2806], ["Al", "2a", 0, 0, 0.7047], ["Al", "2b", 0.5, 0, 0.5739]], "relaxed_in": "r²SCAN", "before_relaxation": {"source": "a calculated one from the Alexandria database", "space_group": "Amm2", "cell": {"a": 4.572, "b": 3.974, "c": 12.264}, "sites": [["Ca", "2a", 0, 0, 0], ["La", "2b", 0.5, 0, 0.302], ["Al", "2a", 0, 0, 0.7107], ["Al", "2b", 0.5, 0, 0.5839]]}}, "notes_on_the_results": {"notes": ["DFT reaches this structure both by itself and after a learned potential has taken the relaxation's first steps. No distortion of lower symmetry was looked for, except any that an order of spins or orbitals brings, so the crystal may be unstable against one.", "The crystal's relaxation moved far from the starting structure.", "No lower state came from starting with parallel or opposed spins."]}, "run_times": {"relaxation_and_ground_state": ["The learned potential PET-MAD, first guess at the structure, which DFT may not use (4 atoms): 12 s on 4 vCPUs (AMD EPYC).", "r²SCAN single point, 9 runs: from 8 s (4 atoms, 256 k-points, light settings) to 22 s (8 atoms, 128 k-points, spin-polarised, light settings) on 4 vCPUs (AMD EPYC), summing to 2.2 min.", "r²SCAN relaxation, 3 runs (4 atoms): from 7 s (120 k-points, 3 steps) to 20 s (144 k-points, 9 steps) on 4 vCPUs (AMD EPYC), summing to 43 s.", "r²SCAN relaxation (4 atoms, 1,760 k-points, 5 steps): 16 s on 16 vCPUs (AMD EPYC).", "r²SCAN single point with band energies (4 atoms, 420 k-points, bands at 304 k-points): 14 s on 4 vCPUs (AMD EPYC).", "Together these used 18 vCPU-minutes."]}}